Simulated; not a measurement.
{"formula": "Rh(O2)F4", "space_group": "P-1", "property": "dielectric response", "method": {"name": "PBEsol+U (U = 3.5 eV on Rh) perturbation theory, at 0 K, in its magnetic order", "program": "dft", "known_error": "In our tests of PBEsol on magnetic insulators, nearly all with a U, the electronic permittivity was typically 17% above the measured one (17 crystals, whose mean errors ran from 5 to 40%), and the static one typically 15% off, mostly too high, and at worst by about 43% (19, many measured at room temperature), but no tested crystal was made of layers or chains or had a moment on a 4d or 5d metal."}, "notes": ["The remaining notes are on the crystal's structure and ground state.", "Without a U, the gap in r²SCAN+rVV10 of a compound with moments on an open d shell can be several times too narrow.", "r²SCAN+rVV10 can choose the wrong magnetic order, or give one to a crystal that really has none."], "caution": "Some of these results are doubtful; see the notes after them.", "values": {"static_permittivity": null, "electronic_permittivity": null, "ionic_permittivity": null, "refractive_index": null, "principal_refractive_indices": null, "birefringence": null, "reflectance_below_the_gap": null, "electronic_polarisability_Å3_per_formula_unit": null, "static_permittivity_tensor": null, "electronic_permittivity_tensor": null, "born_charges_e": null, "infrared_active_frequencies_cm-1": null, "permittivity_that_each_adds": null, "other_optical_frequencies_cm-1": null, "highest_polar_longitudinal_frequency_cm-1": null}, "structure": {"cell": {"a": 3.055, "b": 4.475, "c": 8.004, "alpha": 62.94, "beta": 87.61, "gamma": 90.79}, "sites": [["Rh", "1a", 0, 0, 0], ["O", "2i", 0.4871, 0.1259, 0.5074], ["F", "2i", 0.0155, 0.8232, 0.8287], ["F", "2i", 0.4852, 0.7133, 0.1372]], "relaxed_in": "r²SCAN+rVV10", "starting_structure": "a calculated one from the Alexandria database"}, "ground_state": {"method": "r²SCAN+rVV10", "program": "dft", "energy_above_hull_meV_per_atom": 47, "magnetic_order": "antiferromagnetic"}, "notes_on_the_results": {"notes": ["In r²SCAN+rVV10 the gap is under 0.3 eV, so the crystal was relaxed again in PBEsol+U, with a U of 3.5 eV on Rh. These results are for that crystal, and the structure that is given is the one from which it began. The new cell is 15.2% larger, and its gap on the k-mesh is 0.12 eV.", "The numbers that follow are only as calculated, and are too unsure to count as results. In PBEsol+U the least direct gap is only 0.12 eV, under our limit of 0.3 eV, below which the response to a field may not be converged.", "Electronic permittivity ε∞, with the ions held: principal values of 2.22, 3.30 and 179.29, with a mean of 61.61. Well below the gap and above the vibrations, the mean gives a refractive index of 7.849, and the birefringence is 11.899. The least direct gap is only 0.12 eV in PBEsol+U, whose gaps are usually too narrow, so the electronic permittivity and the figures that grow with it may be too large. In our tests r²SCAN's ε∞ was 7% above measurement in GaAs, but 29% in Cu₂O, whose band edge has d states.", "Born charges in e, as means over directions: Rh +3.39 (principal values +1.18, +3.02 and +5.99), O −1.08 (principal values −3.71, +0.14 and +0.33), F1 +0.36 (principal values −0.68, −0.32 and +2.09), F2 −0.98 (principal values −2.14, −0.57 and −0.23).", "The static permittivity is too unsure to count as a result. A polar vibration, at 20 cm⁻¹, is too near zero to tell whether the crystal would distort, since for such a vibration a real frequency under 31 cm⁻¹ can't be told from an imaginary one. As calculated, the static permittivity would be principal values of 2.51, 5.25 and 1600, with a mean of 536. The polar vibrations' mean frequency, weighted by what each adds and taken over inverse squares, is only roughly 20 cm⁻¹.", "Optical vibrations at Γ, without the longitudinal shift, run from 20 to 1598 cm⁻¹, and number 18. The lowest optical vibration's kinetic energy is 84% O and 11% Rh, and the highest one's 100% O. With the field that a long polar wave brings, the polar vibrations reach 643 cm⁻¹ at most, so the highest frequency is still the 1598 of one that isn't polar.", "The remaining notes are on the crystal's structure and ground state.", "The crystal's relaxation moved far from the starting structure.", "The ground state leaves out spin–orbit coupling, which is strong on Rh, and can change or remove the moments, and with them the order and any gap."]}, "run_times": {"this_property": ["PBEsol+U single point, 12 runs (14 atoms, spin-polarised): from 9 s (24 k-points, light settings) to 31 s (54 k-points) on 4 vCPUs (Intel Xeon), summing to 3.6 min.", "PBEsol+U single point (14 atoms, 192 k-points, spin-polarised): 45 s on 16 vCPUs (Intel Xeon).", "PBEsol+U search for the lowest filling of the orbitals, 2 runs (14 atoms, spin-polarised, light settings): 24 s (12 k-points) and 94 s (18 k-points) on 4 vCPUs (Intel Xeon).", "PBEsol+U relaxation, 3 runs (14 atoms, spin-polarised): from 14 s (96 k-points, 2 steps) to 52 s (105 k-points, 16 steps) on 16 vCPUs (Intel Xeon), summing to 91 s.", "PBEsol+U single point with band energies, 3 runs (14 atoms, 192 k-points, spin-polarised): from 17 s (bands at 30 k-points) to 43 s (bands at 93 k-points) on 16 vCPUs (Intel Xeon), summing to 91 s.", "PBEsol+U DFPT Γ-point phonons, permittivity and Born charges with their ground state (14 atoms, 192 k-points, 768-point k-mesh for the density and further k-points of its own for the field's response, spin-polarised): 19 min on 32 vCPUs (Intel Xeon).", "PBEsol+U DFPT Γ-point phonons with their ground state (14 atoms, 700 k-points, spin-polarised): 7.7 min on 16 vCPUs (Intel Xeon).", "Together these used 14 vCPU-hours."]}}